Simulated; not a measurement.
{"formula": "Sr5Co2F16", "space_group": "Ccce", "property": "band gap", "method": {"name": "HSE06, without phonons or spin–orbit coupling", "program": "dft", "known_error": "In our tests on 44 magnetic insulators of 3d metals, HSE06 missed the measured gap, mostly an edge of absorption, by 0.7 eV on average, and was usually too wide."}, "notes": ["Excitations within a partly filled d shell can absorb light far below this gap.", "Coordinates of k are in the reciprocal axes of the conventional cell.", "The remaining notes are on the crystal's structure and ground state.", "r²SCAN+U can choose the wrong magnetic order, or give one to a crystal that really has none."], "values": {"band_gap_eV": 4.17, "gap_type": "indirect, but nearly direct", "valence_top_at": "zone-boundary point k = (0.5, 0.5, 0)", "conduction_bottom_at": "Γ", "least_direct_gap_eV": 4.18, "least_direct_gap_at": "zone-boundary point k = (0.5, 0.5, 0)", "sizes_of_the_largest_moments_within_atomic_spheres_μB": {"Co": 3.21, "F": 0.11}}, "structure": {"origin_choice": 2, "cell": {"a": 7.517, "b": 12.644, "c": 14.317}, "sites": [["Sr", "4a", 0, 0.25, 0.25], ["Sr", "8g", 0, 0.25, 0.5341], ["Sr", "8h", 0.25, 0, 0.1167], ["Co", "8h", 0.25, 0, 0.3668], ["F", "16i", 0.0391, 0.0893, 0.869], ["F", "16i", 0.1413, 0.0813, 0.463], ["F", "16i", 0.1684, 0.0869, 0.2691], ["F", "16i", 0.1874, 0.1983, 0.1008]], "relaxed_in": "r²SCAN+U (U = 2.3 eV on Co)", "starting_structure": "a guess, made by putting other elements into another crystal's structure, and relaxing or resizing it with learned potentials"}, "ground_state": {"method": "r²SCAN+U", "program": "dft", "energy_above_hull_meV_per_atom": 2, "band_gap_eV": 2.57, "magnetic_order": "antiferromagnetic"}, "run_times": {"this_property": ["HSE06 single point with band energies (46 atoms, 16 k-points, bands at 3 k-points, spin-polarised): 3.2 min on 32 vCPUs (AMD EPYC)."]}}